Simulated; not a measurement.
{"formula": "C10H12Br8MnN6", "space_group": "P-1", "property": "relaxed structure and formation energy", "method": {"name": "r²SCAN+rVV10", "program": "dft", "known_error": "On molecular and organic crystals with hydrogen in our tests, none with a Hubbard U, it put 14 formation energies 0.1 eV per atom below their measured enthalpies, and made volumes 5% too small, on average. Its competing phases and elements may have used any of our builds. Put on one zero, their energies agreed within 0.13 meV per atom in nine of ten, but about one magnetic run in fifty ended in another state."}, "notes": ["The hull is built from a list of measured and predicted phases of these elements, in the same method. Most of those were relaxed by a learned potential and then loosely by DFT, which in a few left the potential's cell as it was.", "In our tests the cohesive energies of 22 transition metals missed by 0.4 eV per atom on average, and a compound carries its elements' errors in proportion.", "The formation energy leaves out zero-point energy, which matters with so much hydrogen, and in our tests those of compounds rich in N–H bonds lay 0.06 to 0.19 eV per atom below their measured enthalpies.", "The cohesive energy is relative to free atoms, and not to free molecules.", "An organic compound can lie far above the hull and still keep, since its bonds change only over high barriers.", "The groups are judged by their atoms' distances, and leave out bonds to metals.", "A label such as C1 counts that element's sites, in the structure's order.", "Our list of phases has no other structure of this formula, so none was compared.", "Without a U, the gap in r²SCAN+rVV10 of a compound with moments on an open d shell can be several times too narrow.", "r²SCAN+rVV10 can choose the wrong magnetic order, or give one to a crystal that really has none."], "caution": "Some of these results are doubtful; see the notes after them.", "structure": {"cell": {"a": 8.794, "b": 10.553, "c": 13.71, "alpha": 71.95, "beta": 86.64, "gamma": 66.57}, "sites": [["Mn", "2i", 0.1677, 0.3129, 0.2311], ["C", "2i", 0.0211, 0.9309, 0.1658], ["C", "2i", 0.0893, 0.2089, 0.8948], ["C", "2i", 0.1055, 0.1135, 0.8392], ["C", "2i", 0.1632, 0.8845, 0.1146], ["C", "2i", 0.1794, 0.7921, 0.0567], ["C", "2i", 0.2529, 0.7497, 0.4668], ["C", "2i", 0.3228, 0.6888, 0.3905], ["C", "2i", 0.3525, 0.7705, 0.5312], ["C", "2i", 0.4074, 0.3359, 0.5574], ["C", "2i", 0.4912, 0.6456, 0.378], ["N", "2i", 0.0513, 0.7509, 0.0546], ["N", "2i", 0.2001, 0.2627, 0.9011], ["N", "2i", 0.2446, 0.3723, 0.5622], ["N", "2i", 0.2985, 0.8312, 0.6052], ["N", "2i", 0.3078, 0.7437, 0.0025], ["N", "2i", 0.4825, 0.2741, 0.4841], ["H", "2i", 0.0083, 1.0051, 0.2086], ["H", "2i", 0.0638, 0.6842, 0.0116], ["H", "2i", 0.1929, 0.3214, 0.9489], ["H", "2i", 0.1761, 0.3826, 0.501], ["H", "2i", 0.1828, 0.4204, 0.6144], ["H", "2i", 0.184, 0.8449, 0.6292], ["H", "2i", 0.2454, 0.6716, 0.3415], ["H", "2i", 0.3026, 0.237, 0.8618], ["H", "2i", 0.3161, 0.6706, 0.9672], ["H", "2i", 0.3787, 0.8426, 0.6484], ["H", "2i", 0.4069, 0.7686, 0.0033], ["H", "2i", 0.4121, 0.2507, 0.4408], ["Br", "2i", 0.0235, 0.8096, 0.4847], ["Br", "2i", 0.0892, 0.7062, 0.8161], ["Br", "2i", 0.1011, 0.5059, 0.3143], ["Br", "2i", 0.3019, 0.047, 0.7724], ["Br", "2i", 0.3056, 0.3886, 0.0723], ["Br", "2i", 0.3342, 0.9479, 0.1201], ["Br", "2i", 0.3614, 0.0898, 0.3619], ["Br", "2i", 0.4083, 0.4482, 0.7202]], "relaxed_in": "r²SCAN+rVV10", "before_relaxation": {"source": "a measured one from the Crystallography Open Database", "space_group": "P-1", "cell": {"a": 8.878, "b": 10.705, "c": 13.962, "alpha": 72.76, "beta": 86.69, "gamma": 66.16}, "sites": [["Mn", "2i", 0.1663, 0.312, 0.2324], ["C", "2i", 0.029, 0.9282, 0.1601], ["C", "2i", 0.0772, 0.2145, 0.8936], ["C", "2i", 0.0938, 0.1171, 0.8424], ["C", "2i", 0.1689, 0.8811, 0.1104], ["C", "2i", 0.187, 0.7863, 0.0567], ["C", "2i", 0.2594, 0.7499, 0.4686], ["C", "2i", 0.3273, 0.6883, 0.3938], ["C", "2i", 0.3557, 0.7709, 0.5308], ["C", "2i", 0.4098, 0.3317, 0.5581], ["C", "2i", 0.4938, 0.6464, 0.381], ["N", "2i", 0.0624, 0.7428, 0.0571], ["N", "2i", 0.1878, 0.2678, 0.9002], ["N", "2i", 0.2463, 0.3681, 0.5624], ["N", "2i", 0.3035, 0.8288, 0.6053], ["N", "2i", 0.3163, 0.733, 0.0051], ["N", "2i", 0.4821, 0.2706, 0.4853], ["H", "2i", 0.0176, 0.9917, 0.196], ["H", "2i", 0.0727, 0.6841, 0.0239], ["H", "2i", 0.1691, 0.3266, 0.9346], ["H", "2i", 0.1937, 0.3524, 0.5206], ["H", "2i", 0.1943, 0.4071, 0.607], ["H", "2i", 0.2011, 0.8566, 0.6181], ["H", "2i", 0.2607, 0.675, 0.3521], ["H", "2i", 0.2777, 0.2433, 0.8701], ["H", "2i", 0.3183, 0.674, 0.9741], ["H", "2i", 0.3721, 0.8382, 0.6407], ["H", "2i", 0.3976, 0.7578, 0.0029], ["H", "2i", 0.4207, 0.2577, 0.4471], ["Br", "2i", 0.0308, 0.8076, 0.4876], ["Br", "2i", 0.0886, 0.7064, 0.8153], ["Br", "2i", 0.1054, 0.5019, 0.3171], ["Br", "2i", 0.2896, 0.0502, 0.7763], ["Br", "2i", 0.297, 0.385, 0.0736], ["Br", "2i", 0.336, 0.9461, 0.1125], ["Br", "2i", 0.3611, 0.0909, 0.358], ["Br", "2i", 0.407, 0.4451, 0.7168]]}}, "values": {"formation_energy_eV_per_atom": -0.242, "energy_above_hull_meV_per_atom": 159, "cohesive_energy_eV_per_atom": 4.27, "band_gap_eV": 2.65, "gap_is_direct": false, "least_direct_gap_eV": 2.66, "density_g_per_cm3": 2.73, "volume_Å3_per_atom": 14.96, "magnetic_order": "antiferromagnetic", "kind_of_order_is_decided_in_this_method": false, "net_moment_μB_per_formula_unit": 0.0, "covalent_groups_of_non_metals_per_formula_unit": {"C5H6Br2N3": 2}, "dimensions_of_bonding": 0, "is_polar": false, "nearest_neighbours_Å": {"N–H": 1.01, "C–H": 1.08, "C–N": 1.33, "C–C": 1.38, "C–Br": 1.89, "H–Br": 2.42, "Mn–Br": 2.48}, "neighbours": {"Mn": "4 Br (1 at 2.48, 2 at 2.49 and 1 at 2.50 Å) [MnBr₄ tetrahedron, angles 104 to 114°]", "C1 and C7": "1 H at 1.08 Å and 2 C at 1.38 Å (C–C–C 121°)", "C2, C5, C8 and C9": "2 N at 1.33 to 1.36 Å and 1 C at 1.40 Å", "C3, C4, C6 and C10": "2 C at 1.38 to 1.40 Å (120° apart) and 1 Br at 1.89 Å", "N1 and N6": "1 H at 1.02 to 1.03 Å and 2 C at 1.36 Å (C–N–C 125°)", "N2, N3, N4 and N5": "2 H at 1.01 to 1.02 Å (117 to 119° apart) and 1 C at 1.33 Å", "H1 and H7": "1 C at 1.08 Å", "H2, H5 and H10": "1 N at 1.01 to 1.02 Å, facing 1 Br at 2.54 to 2.64 Å (N–H···Br 135 to 143°)", "H3, H4 and H12": "1 N at 1.01 to 1.03 Å, facing 1 Br at 2.42 to 2.48 Å (N–H···Br 144 to 154°)", "H6, H8, H9 and H11": "1 N at 1.01 Å, facing 1 Br at 2.76 to 2.89 Å (N–H···Br 118 to 130°)", "Br1, Br4, Br6 and Br8": "1 C at 1.89 Å", "Br2": "1 Mn at 2.48 Å", "Br3": "2 H at 2.48 and 2.54 Å (bonded to other atoms) and 1 Mn at 2.49 Å", "Br5 and Br7": "1 H at 2.42 to 2.46 Å (bonded to another atom) and 1 Mn at 2.49 to 2.50 Å"}, "lowest_mixture_of_other_formulas": [{"formula": "NH4Br", "space_group": "P-43m", "share_of_atoms": 0.324, "formation_energy_eV_per_atom": -0.6, "structure_is_from": "the Materials Project"}, {"formula": "C", "share_of_atoms": 0.27}, {"formula": "NH4Br3", "space_group": "Pnma", "share_of_atoms": 0.216, "formation_energy_eV_per_atom": -0.467, "structure_is_by_analogy": true}, {"formula": "MnBr3", "space_group": "P-1", "share_of_atoms": 0.108, "formation_energy_eV_per_atom": -0.943, "structure_is_from": "Alexandria"}, {"formula": "N2", "space_group": "P4_2/mnm", "share_of_atoms": 0.081, "formation_energy_eV_per_atom": -0.047, "structure_is_from": "the Materials Project"}], "energy_above_that_mixture_meV_per_atom": 159}, "measured": ["Measured at an unlisted temperature: a = 8.878 Å, b = 10.705 Å, c = 13.962 Å, α = 72.76°, β = 86.69° and γ = 66.16° (Al-Far et al., Acta Crystallographica C, 2009; COD 2017239). The relaxed volume is 4.3% smaller. In the measured cell, the relaxed fractional coordinates put every atom but H within 0.12 Å of its measured place, and every H within 0.34 Å. A measured place of H is often rough, above all where it was found with X-rays, which hardly see H and put it too near the atom that it is bonded to. One C atom's nearest C in the measured crystal lies at 1.37 Å, and in the relaxed one those two lie 1.40 Å apart. Either the calculation or the measurement may be at fault, since published coordinates are often much less sure than the cell."], "notes_on_the_results": {"notes": ["DFT reaches this structure both by itself and after a learned potential has taken the relaxation's first steps. No distortion of lower symmetry was looked for, except any that an order of spins or orbitals brings, so the crystal may be unstable against one.", "The lowest orders that were compared lie within 1 meV per magnetic atom of each other, so in this method the crystal would order only below about 10 K, if at all, unless other pairs of spins couple more strongly.", "The strongest bonds, judged by their lengths, form separate C₅H₆N₃Br₂ and MnBr₄ groups, and the shortest contact between those is H–Br at 2.42 Å. Between atoms other than H it is N–Br at 3.35 Å.", "The formation energy is relative to antiferromagnetic δ-Mn (lower in r²SCAN+rVV10 than its usual form), graphite, N₂ molecules, H₂ molecules and solid Br₂.", "The magnetic order is undecided, since the lowest states are too close to rank with confidence.", "The band gap is indirect, from the zone-boundary point k = (0.5, 0.5, 0.5) to the zone-boundary point k = (0, 0.5, 0). The least direct gap lies at the zone-boundary point k = (0.5, 0.5, 0.5). Here k is in the reciprocal axes of the conventional cell."]}, "run_times": {"relaxation_and_ground_state": ["The learned potential PET-OMat, first guess at the structure, which DFT may not use (74 atoms): 33 s on 4 vCPUs (Intel Xeon).", "r²SCAN+rVV10 single point, 21 runs (spin-polarised): from 9 s (74 atoms, 12 k-points, light settings) to 46 s (148 atoms, 4 k-points, light settings) on 16 vCPUs, summing to 8.4 min.", "r²SCAN+rVV10 relaxation, 5 runs (74 atoms, spin-polarised): from 34 s (12 k-points, 2 steps) to 2.3 min (8 k-points, 13 steps) on 16 vCPUs, summing to 5.2 min.", "r²SCAN+rVV10 single point with band energies, 2 runs (74 atoms, 48 k-points, spin-polarised): 3.6 min (bands at 46 k-points) and 4.0 min (bands at 77 k-points) on 16 vCPUs (Intel Xeon).", "Together these used 5.7 vCPU-hours."]}}